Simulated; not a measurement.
{"conductor": "NiSi2 (fluorite)", "space_group": "Fm-3m (225)", "shape": "a free-standing (111) film with both faces ending in Si that, as cut, lies 0.78 Å above the next layer, of Ni", "atoms_in_the_bare_cut's_repeat": "Ni5Si10", "nominal_thickness_nm_at_r²SCAN's_lattice": 1.55, "series": ["The (111) films of NiSi2 (fluorite) with both faces ending in Si that, as cut, lies 0.78 Å above the next layer, of Ni", "Conductors' bare films of about 1.8 nm in thickness"], "about": "The ballistic conductance counts the channels that are open along the current, with the atoms at rest. It's the most that this perfect periodic structure could pass, with ideal contacts, and isn't a resistivity: a real line conducts far less once it's longer than a mean free path, and roughness can scatter its surface's states most.", "method": "Plane-wave PAW DFT in VASP, in r²SCAN, PBEsol and RPBE, at 450 eV, with the datasets Si and Ni, about 15 Å of vacuum and no dipole correction. The structure is r²SCAN's, and in PBEsol and RPBE it's scaled evenly to that method's own bulk volume, without being relaxed again. The self-consistent run, which gives the work function, has a Gaussian smearing of 0.06 eV, and k-points that span 60 Å or more. In its fixed potential we took the bands and their slopes at 649 k-points in r²SCAN, on a mesh that is 3 times as fine near the Fermi level. Our own script then continued each level linearly across its cell of that mesh, found the chemical potential at 300 K, and averaged the number of open channels over the electrons' energies. The bulk's values are calculated likewise, along the same direction. The nominal thickness is that of a layer that holds the conductor's atoms at the bulk's mean volume for an atom. The excess energy is at 0 K, over as much of the bulk crystal as its atoms make. 1 fΩ m² is 10⁻¹⁵ Ω m², and one quantum is 77.5 µS.", "structure_found_by": "It's a flat cut through the crystal. It keeps r²SCAN's bulk lattice along its plane, in the shortest repeat. PBEsol relaxed all its atoms, both as cut and from a shaken start with no symmetry. The shaken one ended no lower, to within 6 meV, so r²SCAN then relaxed the other. Longer repeats and other packings weren't searched, so it needn't be the lowest form, and a real film might reconstruct or break up. r²SCAN's relaxation has 0.1 eV of smearing, and k-points that span 40 Å or more. With those it also tried a start with parallel moments and one with mixed signs. No moment of 0.1 μB stayed that lowers the cell by 3 meV, so the final runs start with no spin.", "tests": "Our sums gave free electrons' exact conductance within 1% in one, two and three dimensions, but they can miscount at a node or a small gap, usually upwards, unless the mesh there is very fine. Several metals' bulk conductances are within about 1% of those that a second code, our DFT code, gave by another method, and CoSi's and CuAl2's within 3%. A finer mesh moved most tested bulks' by at most about 1%. In seven films, of Cu, Ru, Mo, NiAl, MoP, CoSi and NbAs, a cutoff of 600 eV, 5 Å more vacuum, denser k-points or a finer mesh for the bands moved r²SCAN's conductance by at most 1.1%, its excess energy by 0.4% and its work function by 0.03 eV (0.7%). ", "lab_check": "The conductance hasn't been checked against measurements. The work functions missed our check, on 24 clean faces of ten elements, in films of 1.5 nm or more, against Derry, Kern and Worth's recommended values (as arXiv:1902.07811 quotes them). On average r²SCAN's were 0.28 eV (5.9%) off, PBEsol's 0.20 eV (4.2%) and RPBE's 0.41 eV (8.7%), mostly too low, where our mark was 5%. Their changes between faces were 38 to 43% off, against a mark of 35%, though about 89% had the right sign.", "results": {"r²SCAN": {"ballistic_conductance_along": {"[10-1]": {"in_quanta_of_2e2_over_h_per_nm_of_width": 9.96, "per_area_of_the_cross_section_per_fOhm_m2": 0.497, "the_bulk's_per_fOhm_m2": 0.551, "over_the_bulk's": 0.901, "quanta_with_the_chemical_potential_shifted_by_eV": {"-0.2": 7.03, "-0.1": 8.67, "+0.1": 10.7, "+0.2": 10.1}, "conductivity_over_the_bulk's_if_all_states_had_one_lifetime": 0.839}, "[1-21]": {"in_quanta_of_2e2_over_h_per_nm_of_width": 10.1, "per_area_of_the_cross_section_per_fOhm_m2": 0.503, "the_bulk's_per_fOhm_m2": 0.572, "over_the_bulk's": 0.88, "quanta_with_the_chemical_potential_shifted_by_eV": {"-0.2": 7.2, "-0.1": 8.82, "+0.1": 10.9, "+0.2": 10.4}, "conductivity_over_the_bulk's_if_all_states_had_one_lifetime": 0.839}}, "density_of_states_at_the_chemical_potential_per_eV_and_atom_of_the_conductor": 0.275, "the_bulk's_density_of_states": 0.272, "work_function_eV": 4.69, "excess_energy_eV_per_atom": 0.119, "excess_energy_per_nominal_surface_J_m2": 1.14}, "PBEsol": {"lengths_scaled_by": 1.0016, "ballistic_conductance_along": {"[10-1]": {"in_quanta_of_2e2_over_h_per_nm_of_width": 10.7, "per_area_of_the_cross_section_per_fOhm_m2": 0.533, "the_bulk's_per_fOhm_m2": 0.584, "over_the_bulk's": 0.913, "quanta_with_the_chemical_potential_shifted_by_eV": {"-0.2": 7.4, "-0.1": 9.28, "+0.1": 11.4, "+0.2": 10.6}, "conductivity_over_the_bulk's_if_all_states_had_one_lifetime": 0.824}, "[1-21]": {"in_quanta_of_2e2_over_h_per_nm_of_width": 10.9, "per_area_of_the_cross_section_per_fOhm_m2": 0.543, "the_bulk's_per_fOhm_m2": 0.608, "over_the_bulk's": 0.892, "quanta_with_the_chemical_potential_shifted_by_eV": {"-0.2": 7.63, "-0.1": 9.51, "+0.1": 11.6, "+0.2": 10.9}, "conductivity_over_the_bulk's_if_all_states_had_one_lifetime": 0.824}}, "density_of_states_at_the_chemical_potential_per_eV_and_atom_of_the_conductor": 0.309, "the_bulk's_density_of_states": 0.29, "work_function_eV": 4.63, "excess_energy_eV_per_atom": 0.129, "excess_energy_per_nominal_surface_J_m2": 1.23}, "RPBE": {"lengths_scaled_by": 1.0172, "ballistic_conductance_along": {"[10-1]": {"in_quanta_of_2e2_over_h_per_nm_of_width": 11.1, "per_area_of_the_cross_section_per_fOhm_m2": 0.543, "the_bulk's_per_fOhm_m2": 0.595, "over_the_bulk's": 0.913, "quanta_with_the_chemical_potential_shifted_by_eV": {"-0.2": 7.73, "-0.1": 9.55, "+0.1": 11.5, "+0.2": 10.9}, "conductivity_over_the_bulk's_if_all_states_had_one_lifetime": 0.788}, "[1-21]": {"in_quanta_of_2e2_over_h_per_nm_of_width": 11.2, "per_area_of_the_cross_section_per_fOhm_m2": 0.549, "the_bulk's_per_fOhm_m2": 0.62, "over_the_bulk's": 0.886, "quanta_with_the_chemical_potential_shifted_by_eV": {"-0.2": 7.9, "-0.1": 9.77, "+0.1": 11.5, "+0.2": 11.1}, "conductivity_over_the_bulk's_if_all_states_had_one_lifetime": 0.788}}, "density_of_states_at_the_chemical_potential_per_eV_and_atom_of_the_conductor": 0.328, "the_bulk's_density_of_states": 0.3, "work_function_eV": 4.54, "excess_energy_eV_per_atom": 0.097, "excess_energy_per_nominal_surface_J_m2": 0.9}}, "agreement_on_the_conductance_per_area": {"[10-1]": {"range_across_methods_as_percent_of_their_mean": 9, "it_is": "below the bulk's in every method"}, "[1-21]": {"range_across_methods_as_percent_of_their_mean": 9, "it_is": "below the bulk's in every method"}}, "inside_the_film": {"about": "In r²SCAN. The shares of the conductance along [10-1] weigh each state by its projections on the atoms' spheres, which favour d orbitals.", "layers": 15, "spacings_of_the_top_layers_in_the_bulk_and_here_A": [[0.777, 0.709], [0.777, 0.696], [1.554, 1.589]], "percent_of_the_conductance_by_layer_from_the_top": [["Si", 5.8], ["Ni", 13.8], ["Si", 2.3], ["Si", 2.9], ["Ni", 11.6], ["Si", 3.3], ["Si", 3.4], ["Ni", 13.7], ["Si", 3.4], ["Si", 3.3], ["Ni", 11.6], ["Si", 2.9], ["Si", 2.3], ["Ni", 13.8], ["Si", 5.8]]}, "structure_in_r²SCAN": {"repeat_A": [[3.8064, 0.0, 0.0], [1.9032, 3.2965, 0.0]], "currents'_directions": {"[10-1]": [1.0, 0.0, 0.0], "[1-21]": [0.0, -1.0, 0.0]}, "atoms_A": [["Si", 0.0, 0.0, 7.612], ["Ni", 3.806, 2.198, 8.321], ["Si", 1.903, 1.099, 9.017], ["Si", 3.806, 2.198, 10.606], ["Ni", 1.903, 1.099, 11.386], ["Si", 0.0, 0.0, 12.17], ["Si", 1.903, 1.099, 13.714], ["Ni", 0.0, 0.0, 14.5], ["Si", 3.806, 2.198, 15.286], ["Si", 0.0, 0.0, 16.83], ["Ni", 3.806, 2.198, 17.614], ["Si", 1.903, 1.099, 18.394], ["Si", 3.806, 2.198, 19.983], ["Ni", 1.903, 1.099, 20.679], ["Si", 0.0, 0.0, 21.388]]}, "run_times": ["r²SCAN relaxation of a bulk crystal, in VASP, 2 runs (3 atoms): 15 to 37 s each on 16 vCPUs (Intel Xeon).", "r²SCAN bands of a bulk crystal, in VASP (3 atoms): 272 s on 32 vCPUs (AMD EPYC).", "PBEsol relaxation of a bulk crystal, in VASP, 2 runs (3 atoms): 10 to 131 s each on 16 vCPUs (AMD EPYC, Intel Xeon).", "PBEsol bands of a bulk crystal, in VASP (3 atoms): 109 s on 32 vCPUs (AMD EPYC).", "RPBE relaxation of a bulk crystal, in VASP, 2 runs (3 atoms): 12 to 18 s each on 16 vCPUs (AMD EPYC).", "RPBE bands of a bulk crystal, in VASP (3 atoms): 127 s on 32 vCPUs (AMD EPYC).", "PBEsol relaxation of a film, in VASP, 2 runs (15 atoms): 146 to 398 s each on 16 vCPUs (AMD EPYC, Intel Xeon).", "r²SCAN relaxation of a film, in VASP (15 atoms): 717 s on 16 vCPUs (AMD EPYC).", "r²SCAN single point of a film, in VASP, 2 runs (15 atoms): 525 to 608 s each on 16 vCPUs (AMD EPYC).", "r²SCAN bands of a film, in VASP (15 atoms): 3,137 s on 16 vCPUs (AMD EPYC).", "r²SCAN single point of a bulk crystal, in VASP (3 atoms): 130 s on 16 vCPUs (AMD EPYC).", "PBEsol bands of a film, in VASP (15 atoms): 1,839 s on 16 vCPUs (AMD EPYC).", "PBEsol single point of a bulk crystal, in VASP (3 atoms): 58 s on 16 vCPUs (AMD EPYC).", "RPBE bands of a film, in VASP (15 atoms): 1,496 s on 16 vCPUs (AMD EPYC).", "RPBE single point of a bulk crystal, in VASP (3 atoms): 33 s on 16 vCPUs (Intel Xeon)."]}